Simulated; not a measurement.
{"formula": "FeGeP6", "space_group": "C2/m", "property": "plasma frequency and Fermi velocity", "method": {"name": "r²SCAN", "program": "The DFT code and BoltzTraP2 26.3.1", "known_error": "In our tests on 28 metals, its plasma frequencies missed the measured ones by 13% in the median and were mostly too high, most of all in the magnets Fe and FeSn, at 1.7 and 2.6 times the measured."}, "notes": ["BoltzTraP2 interpolated the bands from 1642 irreducible k-points. The sums over the Fermi surface are at 300 K, without spin–orbit coupling. The plasma frequency is Drude's, unscreened. All electrons are taken to have one mean free path λ, which isn't calculated. Correlations that make electrons heavier are left out.", "The remaining notes are on the crystal's structure and ground state.", "r²SCAN puts the magnetic metals Cr, Fe and Co too low in energy beside many of their compounds, so one that has been made can seem unstable, most of all where that element is among its competing phases."], "caution": "Some of these results are doubtful; see the notes after them.", "values": {"plasma_frequency_eV": 1.08, "rms_fermi_velocity_1e5_m_per_s": 2.92, "resistivity_times_mean_free_path_1e-16_ohm_m2": 134, "lowest_plasma_frequency_eV": 0.81, "highest_plasma_frequency_eV": 1.39, "resistivity_times_mean_free_path_along_best_axis_1e-16_ohm_m2": 88.8, "resistivity_times_mean_free_path_along_worst_axis_1e-16_ohm_m2": 209}, "structure": {"cell": {"a": 11.237, "b": 8.006, "c": 7.991, "beta": 134.41}, "sites": [["Fe", "4e", 0.25, 0.25, 0], ["Ge", "4f", 0.25, 0.25, 0.5], ["P", "4i", 0.1307, 0, 0.2591], ["P", "4i", 0.1571, 0, 0.0122], ["P", "8j", 0.0215, 0.3622, 0.8794], ["P", "8j", 0.1354, 0.1441, 0.6562]], "relaxed_in": "r²SCAN", "starting_structure": "a calculated one from the Alexandria database"}, "ground_state": {"method": "r²SCAN", "program": "dft", "energy_above_hull_meV_per_atom": 100, "magnetic_order": "none"}, "notes_on_the_results": {"notes": ["The plasma frequency is 1.39 eV along b, 0.98 at 20° from [101] and 0.81 at 6° from [10−1], with a root mean square of 1.08. On their own k-mesh, these sums have 0.085 states per eV and atom at the Fermi level.", "The resistivity times λ is 88.8 × 10⁻¹⁶ Ω m² along b, 158 at 16° from the normal to the bc plane and 209 at 16° from c, with a harmonic mean of 134.", "In this method it has few carriers, whose number rests on a slight overlap of the bands, so these figures are only rough."]}, "run_times": {"this_property": ["r²SCAN single point with band energies, 7 runs (16 atoms, 192 k-points): from 19 s (bands at 86 k-points) to 87 s (bands at 1,642 k-points) on 16 vCPUs (Intel Xeon), summing to 4.3 min.", "BoltzTraP2, band interpolation and Boltzmann transport, 4 runs (16 atoms, 3 bands): from 2 s (86 irreducible k-points) to 10 s (1,642 irreducible k-points) on 4 vCPUs (Intel Xeon), summing to 18 s.", "Together these used 71 vCPU-minutes."]}}